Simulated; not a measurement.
{"formula": "CdSb", "space_group": "Pbca", "property": "the elastic constants, and the bulk, shear and Young's moduli", "method": {"name": "small strains, starting from the crystal as relaxed in rVV10", "program": "VASP 6.6.1", "run_in": "rVV10", "as_run": ["VASP strained the relaxed crystal, in rVV10."], "in_general": "The cell is strained slightly along each independent direction, its atoms are relaxed, and the elastic constants are read from the stresses, in the ground state's own method and magnetic order. The moduli are Hill's means for a dense polycrystal at 0 K. They say how a perfect crystal gives at first, and nothing of when it yields or breaks. Our DFT code, VASP or ABINIT gives the forces and stresses, and our own scripts fit the constants to them. Outside our DFT code they also relax the atoms, and they correct VASP's stress for its cutoff."}, "notes": ["VASP strained the relaxed crystal, in rVV10."], "structure": {"cell": {"a": 6.674, "b": 8.447, "c": 8.738}, "sites": [["Cd", "8c", 0.0486, 0.1222, 0.1325], ["Sb", "8c", 0.1389, 0.5739, 0.8956]], "relaxed_in": "rVV10", "starting_structure": "a measured one from the Crystallography Open Database"}, "values": {"bulk_modulus_in_GPa": 40, "shear_modulus_in_GPa": 17, "Young's_modulus_in_GPa": 44}, "notes_on_the_results": {"notes": ["Elastic constants in GPa (atoms relaxed under strains of about 1%, x along a and y in the plane of a and b): C₁₁ = 55.5, C₁₂ = 30.8, C₁₃ = 26.8, C₂₂ = 68.2, C₂₃ = 28.6, C₃₃ = 63.1, C₄₄ = 11.8, C₅₅ = 21.9, C₆₆ = 17.7.", "A polycrystal, by Hill's mean: bulk modulus 39.7 GPa, shear modulus 16.6 GPa, Young's modulus 43.8 GPa, Poisson's ratio 0.32."]}, "run_times": {"this_calculation": ["The learned potential PET-OMat, finite-difference Hessian to precondition DFT's relaxation, 7 runs (16 atoms): 6 to 10 s each on 4 vCPUs (AMD EPYC), summing to 63 s.", "VASP, rVV10 relaxation in a fixed cell for the elastic constants, 7 runs (16 atoms, 441 k-points): from 25 min (2 steps) to 53 min (3 steps) on 32 vCPUs, summing to 4.2 h.", "VASP, rVV10 single point for the elastic constants (16 atoms, 441 k-points): 9.3 min on 32 vCPUs (AMD EPYC).", "Together these used 138 vCPU-hours."]}}